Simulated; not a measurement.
{"formula": "BN", "space_group": "F-43m", "property": "relaxed structure and ground state", "method": {"name": "vdW-DF-cx", "program": "VASP 6.6.1", "in_general": "The crystal is relaxed with density functional theory in VASP, a plane-wave PAW code, using vdW-DF-cx, a nonlocal van der Waals functional, with spin. DFT starts from a learned potential's guess (PET-MAD or PET-OMat) where that lies near the starting structure, and from the starting structure too where the guess goes far. A few collinear magnetic orders are tried wherever a moment survives, and the relaxation keeps the starting symmetry unless such an order lowers it. All this is at 0 K, for perfectly ordered crystals, without zero-point energy, spin–orbit coupling or a Hubbard U. VASP gives the energies, forces and stresses, and our own optimiser moves the atoms and the cell, with the stress corrected for the finite cutoff."}, "values": {"volume_Å3_per_atom": 5.93, "density_g_per_cm3": 3.48, "formation_energy_eV_per_atom": -1.363, "band_gap_eV": 4.41, "least_direct_gap_eV": 8.83, "magnetic_order": "none"}, "structure": {"cell": {"a": 3.62}, "sites": [["B", "4a", 0, 0, 0], ["N", "4c", 0.25, 0.25, 0.25]], "relaxed_in": "vdW-DF-cx", "starting_structure": "a measured one from the Crystallography Open Database", "before_relaxation": {"space_group": "F-43m", "cell": {"a": 3.615}, "sites": [["B", "4a", 0, 0, 0], ["N", "4c", 0.25, 0.25, 0.25]]}}, "measured": ["Measured at an unlisted temperature: a = 3.615 Å (Wyckoff, Crystal Structures, volume 1, 1963; COD 9008834). That crystal was made under high pressure. The relaxed volume is 0.4% larger."], "notes_on_the_results": {"notes": ["Relaxed BN: space group F-43m, 2 atoms in the primitive cell, 5.93 Å³ per atom, 3.48 g/cm³", "Neighbours: B has 4 N at 1.57 Å. N has 4 B at 1.57 Å.", "Formation energy: −1.363 eV per atom, from α-rhombohedral B (space group R-3m) and N₂ molecules.", "Magnetism: no moments survive from a start with parallel spins.", "Band gap (vdW-DF-cx): 4.41 eV, indirect, from Γ to X. The least direct gap is 8.83 eV, at Γ."]}, "run_times": {"this_calculation": ["VASP, vdW-DF-cx single point, 2 runs (2 atoms): 8 s (7×7×7 k-mesh, spin-polarised, light settings) and 8 s (12×12×12 k-mesh) on 16 vCPUs (AMD EPYC).", "The learned potential PET-OMat, finite-difference Hessian to precondition DFT's relaxation (2 atoms): 7 s on 4 vCPUs (AMD EPYC).", "VASP, vdW-DF-cx relaxation (2 atoms, 7×7×7 k-mesh, 3 steps): 11 s on 16 vCPUs (AMD EPYC).", "VASP, vdW-DF-cx single point with band energies (2 atoms, 9×9×9 k-mesh, bands at 150 k-points): 16 s on 16 vCPUs (AMD EPYC).", "Together these used 12 vCPU-minutes."]}}